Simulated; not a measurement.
{"formula": "HfZr2Fe", "space_group": "C2/m", "property": "electric field gradients and quadrupole couplings", "method": {"name": "r²SCAN", "program": "dft", "known_error": "In our tests on 74 crystals, none a known magnet or with a U, 83 quadrupole couplings lay typically 10% from the measured ones, but small ones can be far off, and in four salts with nearly degenerate d orbitals Fe's Mössbauer splittings were mostly 1.6 to 3 times too large."}, "notes": ["The gradients are for atoms at rest. Vzz is the tensor's principal value of largest size. A coupling is the size of eQVzz/h, for the isotope's tabulated quadrupole moment Q (Stone, IAEA, INDC(NDS)-0833, 2021). A site's number counts its element's sites in the structure's order.", "Spin–orbit coupling is left out, which can move the gradients at and beside Hf. In our tests it moved some heavy elements' by next to nothing, and Bi's in Bi₂Se₃ by over half.", "The gradients are those of the magnetic state, whose order, uneven filling of the orbitals or slight distortion can give a site a gradient or an asymmetry that the structure's symmetry forbids. Where it makes a site's atoms differ, the largest is given. An NQR line leaves out the hyperfine field of that order, which would split it.", "The remaining notes are on the crystal's structure and ground state.", "r²SCAN puts the magnetic metals Cr, Fe and Co too low in energy beside many of their compounds, so one that has been made can seem unstable, most of all where that element is among its competing phases.", "r²SCAN can give a metal moments that are too large, or that the real one lacks, and can choose the wrong order."], "caution": "Some of these results are doubtful; see the notes after them.", "structure": {"cell": {"a": 10.938, "b": 3.274, "c": 8.886, "beta": 91.83}, "sites": [["Hf", "4i", 0.0726, 0, 0.2587], ["Zr", "4i", 0.3614, 0, 0.4369], ["Zr", "4i", 0.3676, 0, 0.0529], ["Fe", "4i", 0.2366, 0, 0.7628]], "relaxed_in": "r²SCAN", "starting_structure": "a calculated one from the Alexandria database"}, "values": {"sites": {"Hf": {"Vzz_1e21_V_per_m2": 12.1, "asymmetry": 0.3, "Vzz_axis": "along c", "isotope": "177Hf", "quadrupole_coupling_size_MHz": 984, "highest_NQR_line_MHz": 209}, "Zr1": {"Vzz_1e21_V_per_m2": -2.64, "asymmetry": 0.25, "isotope": "91Zr", "quadrupole_coupling_size_MHz": 11.2, "highest_NQR_line_MHz": 3.32}, "Zr2": {"Vzz_1e21_V_per_m2": -3.8, "asymmetry": 0.54, "isotope": "91Zr", "quadrupole_coupling_size_MHz": 16.2, "highest_NQR_line_MHz": 4.61}, "Fe": {"Vzz_1e21_V_per_m2": 4.37, "asymmetry": 0.22}}}, "ground_state": {"method": "r²SCAN", "program": "dft", "energy_above_hull_meV_per_atom": 111, "magnetic_order": "antiferromagnetic"}, "notes_on_the_results": {"notes": ["At Zr1, Zr2 and Fe, a coarser mesh of k-points may change the gradient by up to a quarter, or by 0.04 × 10²¹ V/m² where it is small.", "The remaining notes are on the crystal's structure and ground state.", "The crystal's relaxation began in space group Cmcm with 8 atoms in the primitive cell, and didn't keep that symmetry.", "Against the structure on which the magnetic orders were first compared, the lowest one's relaxation strains the crystal by up to 1.7% and shifts atoms by up to 0.12 Å."]}, "run_times": {"this_property": ["r²SCAN single point with electric field gradients, 2 runs (16 atoms, spin-polarised): 73 s (320 k-points) and 2.3 min (640 k-points) on 16 vCPUs (AMD EPYC)."]}}